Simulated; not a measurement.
{"formula": "Cu7Ag3", "space_group": "P4/mmm", "property": "relaxed structure and formation energy", "method": {"name": "r²SCAN", "program": "dft", "known_error": "On alloys and other crystals with few anions or none in our tests, it missed measured formation enthalpies by 0.05 eV per atom and volumes by 1.5% on average. Its competing phases and elements may have used any of our builds. Put on one zero, their energies agreed within 0.13 meV per atom in nine of ten, but about one magnetic run in fifty ended in another state."}, "notes": ["The hull is built from a list of measured and predicted phases of these elements, in the same method. Most of those were relaxed by a learned potential and then loosely by DFT, which in a few left the potential's cell as it was.", "In our tests the cohesive energies of 22 transition metals missed by 0.4 eV per atom on average, and a compound carries its elements' errors in proportion.", "The states at the Fermi level are averaged over about 0.1 eV.", "A label such as Cu1 counts that element's sites, in the structure's order.", "The formation energy is relative to fcc Cu and fcc Ag.", "Our list of phases has no other structure of this formula, so none was compared."], "values": {"formation_energy_eV_per_atom": 0.05, "energy_above_hull_meV_per_atom": 50, "cohesive_energy_eV_per_atom": 3.54, "band_gap_eV": 0.0, "states_at_fermi_level_per_eV_per_atom": 0.3, "unenhanced_sommerfeld_coefficient_mJ_per_K2_per_mol_of_atoms": 0.7, "density_g_per_cm3": 9.65, "volume_Å3_per_atom": 13.22, "magnetic_order": "none", "dimensions_of_bonding": 3, "is_polar": false, "nearest_neighbours_Å": {"Cu–Cu": 2.46, "Cu–Ag": 2.69, "Ag–Ag": 2.85}, "neighbours": {"Cu1": "14 Cu (8 at 2.46, 2 at 2.83 and 4 at 2.85 Å)", "Cu2": "13 Cu (8 at 2.46, 1 at 2.83 and 4 at 2.85 Å)", "Cu3": "14 Cu (8 at 2.46, 2 at 2.83 and 4 at 2.85 Å)", "Cu4": "9 Cu (4 at 2.46, 1 at 2.83 and 4 at 2.85 Å) and 4 Ag at 2.69 Å", "Ag1": "12 Ag (4 at 2.85 and 8 at 2.92 Å) [cuboctahedron]", "Ag2": "4 Cu at 2.69 Å and 8 Ag (4 at 2.85 and 4 at 2.92 Å)"}, "lowest_mixture_of_other_formulas": [{"formula": "Cu", "share_of_atoms": 0.7}, {"formula": "Ag", "share_of_atoms": 0.3}], "energy_above_that_mixture_meV_per_atom": 50}, "structure": {"cell": {"a": 2.847, "c": 16.306}, "sites": [["Cu", "1a", 0, 0, 0], ["Cu", "2g", 0, 0, 0.1738], ["Cu", "2h", 0.5, 0.5, 0.0868], ["Cu", "2h", 0.5, 0.5, 0.2605], ["Ag", "1d", 0.5, 0.5, 0.5], ["Ag", "2g", 0, 0, 0.3704]], "relaxed_in": "r²SCAN", "before_relaxation": {"source": "a calculated one from the Open Quantum Materials Database", "space_group": "Pmmm", "cell": {"a": 2.795, "b": 3.328, "c": 14.721}, "sites": [["Cu", "1a", 0, 0, 0], ["Cu", "2q", 0, 0, 0.1764], ["Cu", "2t", 0.5, 0.5, 0.088], ["Cu", "2t", 0.5, 0.5, 0.2625], ["Ag", "1h", 0.5, 0.5, 0.5], ["Ag", "2q", 0, 0, 0.3709]]}}, "notes_on_the_results": {"notes": ["DFT reaches this structure both by itself and after a learned potential has taken the relaxation's first steps. No distortion of lower symmetry was looked for, except any that an order of spins or orbitals brings, so the crystal may be unstable against one.", "The crystal's relaxation began in space group Pmmm with 10 atoms in the primitive cell, and ended within 0.03 Å of the higher symmetry of space group P4/mmm.", "No lower state came from starting with parallel spins."]}, "run_times": {"relaxation_and_ground_state": ["The learned potential PET-MAD, first guess at the structure, which DFT may not use (10 atoms): 19 s on 4 vCPUs (AMD EPYC).", "r²SCAN single point, 5 runs (10 atoms): from 15 s (60 k-points, spin-polarised) to 38 s (280 k-points, spin-polarised, light settings) on 4 vCPUs (Intel Xeon), summing to 2.0 min.", "r²SCAN relaxation, 4 runs (10 atoms): from 22 s (308 k-points, 7 steps) to 31 s (676 k-points, 8 steps) on 16 vCPUs (Intel Xeon), summing to 1.8 min.", "r²SCAN relaxation (10 atoms, 100 k-points, 5 steps): 25 s on 4 vCPUs (Intel Xeon).", "r²SCAN single point with band energies (10 atoms, 392 k-points, bands at 175 k-points): 20 s on 16 vCPUs (Intel Xeon).", "Together these used 45 vCPU-minutes."]}}